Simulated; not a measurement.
{"formula": "KCdZnCl5", "space_group": "C2/c", "property": "orbital make-up of the electronic states", "method": {"name": "r²SCAN+rVV10, with Löwdin's projections of the states", "program": "our DFT code", "known_error": "In our tests on 61 crystals, our DFT code and VASP agreed within 0.05 eV on a centre and 1 point on a share nine times in ten, but another choice of orbitals often changes a share by 10 to 60% of itself, and typically moves a centre by 0.1 eV, or by 0.3 for an early metal's d and 0.7 for a metal's p."}, "notes": ["Our DFT code projects the states on free atoms' orbitals, made orthogonal by Löwdin's method, and our own script averages over energy, so counts and shares are approximate.", "A shell's centre is the mean energy of the middle 80% of its filled states, over all its element's atoms, and its marks are the means around their 10% and 90% points. Its count includes its share of the bonds, so a formally empty shell has one too.", "In our tests against measurement (in arXiv:1505.05245 and arXiv:2007.11150), r²SCAN put the d states of Zn and Cd 1.6 to 3.2 eV too high.", "Energies are from the valence-band top, and states are counted down to −17 eV. A shell may have gaps between its marks, so its centre is a mean and needn't be a level. Weight in a distant band can pull a mark far out, and the centre too.", "The shares of the highest filled and the lowest empty state are means over any states that are degenerate with them. Those within 0.3 eV can differ, since a flatter band nearby can outweigh that state.", "The remaining notes are on the crystal's structure and ground state.", "The gap of a halide in r²SCAN+rVV10 is typically 25 to 35% too narrow, by our tests."], "caution": "Some of these results are doubtful; see the notes after them.", "values": {"filled_shells": {"K 3p": {"electrons_per_atom": 6.0, "centre_eV": -11.11, "lower_mark_eV": -11.2, "upper_mark_eV": -11.1}, "Cd 4d": {"electrons_per_atom": 10.0, "centre_eV": -6.43, "lower_mark_eV": -6.7, "upper_mark_eV": -5.8}, "Zn 3d": {"electrons_per_atom": 10.0, "centre_eV": -4.82, "lower_mark_eV": -5.0, "upper_mark_eV": -3.4}, "Cl 3p": {"electrons_per_atom": 5.7, "centre_eV": -1.28, "lower_mark_eV": -3.5, "upper_mark_eV": -0.3}}, "shares_within_0.3_eV_of_the_valence_band_top_percent": {"Cl 3p": 93, "Cd 4d": 3, "Zn 3d": 3, "the rest": 1}, "shares_within_0.3_eV_of_the_conduction_band_bottom_percent": {"Cl 3p": 14, "the rest": 86}, "shares_of_the_highest_filled_state_percent": {"Cl 3p": 91, "Cd 4d": 7, "Zn 3d": 1, "the rest": 1}, "shares_of_the_lowest_empty_state_percent": {"Cl 3p": 11, "the rest": 89}}, "structure": {"cell": {"a": 8.601, "b": 11.586, "c": 9.144, "beta": 112.27}, "sites": [["K", "4e", 0, 0.3518, 0.25], ["Cd", "4a", 0, 0, 0], ["Zn", "4e", 0, 0.6852, 0.25], ["Cl", "4e", 0, 0.0875, 0.25], ["Cl", "8f", 0.1237, 0.2068, 0.6192], ["Cl", "8f", 0.1805, 0.4286, 0.9443]], "relaxed_in": "r²SCAN+rVV10", "starting_structure": "a calculated one from the Alexandria database"}, "ground_state": {"method": "r²SCAN+rVV10", "program": "our DFT code", "energy_above_hull_meV_per_atom": 13, "magnetic_order": "none"}, "notes_on_the_results": {"notes": ["The highest energy at which K 3p holds most of the states is −11.07 eV, and the next band begins 4.05 eV above that.", "The rest of the states lies in shells that aren't named, such as most elements' outer s, or in no orbital, as between the atoms. At the conduction-band bottom it is so large that the named shells are a poor description. Most metals' empty p shells aren't projected on, so their neighbours' counts and shares take in part of that weight."]}, "run_times": {"this_property": ["Our DFT code, r²SCAN+rVV10 single point with density of states (16 atoms, 48 k-points, 567-point k-mesh for the density of states): 43 s on 16 vCPUs (Intel Xeon)."]}}